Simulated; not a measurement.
{"formula": "CsKC4N6", "space_group": "C2/c", "property": "effective masses", "method": {"name": "r²SCAN without spin–orbit coupling or phonons, as the bare bands' conductivity masses, averaged over each edge's carriers at 300 K", "program": "The DFT code and BoltzTraP2 26.3.1", "known_error": "We have no test on bands as narrow as its holes', whose masses depend strongly on the functional, and whose real carriers often hop as small polarons, while in our tests the electrons' masses of 12 semiconductors were 8% off HSE06's."}, "notes": ["A carrier's mass is the harmonic mean over directions.", "The distance to the next band is the least at one k-point, among the states within 0.1 eV of the edge.", "A density-of-states mass gives the effective density of states at 300 K, and can lie under the conductivity mass where a band isn't parabolic.", "Values are capped at 50 mₑ. A heavier mass is only rough, and the interpolation's noise can make it far too light.", "Coordinates of k are in the reciprocal axes of the conventional cell.", "The remaining notes are on the crystal's structure and ground state.", "The gap in r²SCAN is typically 20 to 30% too narrow, by our tests."], "caution": "Some of these results are doubtful; see the notes after them.", "structure": {"cell": {"a": 13.958, "b": 9.933, "c": 14.553, "beta": 117.99}, "sites": [["Cs", "8f", 0.1869, 0.0685, 0.4159], ["K", "8f", 0.0459, 0.2496, 0.6319], ["C", "8f", 0.0169, 0.4015, 0.1092], ["C", "8f", 0.1114, 0.0959, 0.1231], ["C", "8f", 0.1735, 0.3905, 0.2617], ["C", "8f", 0.2458, 0.3024, 0.8855], ["N", "8f", 0.0637, 0.0372, 0.1587], ["N", "8f", 0.0636, 0.3615, 0.4598], ["N", "8f", 0.1043, 0.4571, 0.181], ["N", "8f", 0.1534, 0.1611, 0.0736], ["N", "8f", 0.1569, 0.2642, 0.8577], ["N", "8f", 0.2419, 0.3401, 0.3366]], "relaxed_in": "r²SCAN", "starting_structure": "a calculated one from the Materials Cloud three-dimensional crystals database, as copied in the data set Massive Atomic Diversity"}, "values": {"electron_mass_mₑ": 0.71, "electron_masses_by_direction_mₑ": {"at 19° from a": 0.61, "at 19° from the normal to the ab plane": 0.71, "along b": 0.83}, "electron_density_of_states_mass_mₑ": 0.7, "effective_density_of_conduction_states_at_300_K_per_cm3": 1.5e+19, "conduction_bottom_at": "Γ", "distance_to_the_next_conduction_band_eV": 0.45, "hole_mass_mₑ": "over 50", "hole_masses_by_direction_mₑ": {"at 2° from c": 36, "at 2° from the normal to the bc plane": "over 50", "along b": "over 50"}, "hole_density_of_states_mass_mₑ": 19, "effective_density_of_valence_states_at_300_K_per_cm3": 2.1e+21, "valence_top_at": "near k = (0.6, 0, −0.15)", "distance_to_the_next_valence_band_eV": 0.0}, "ground_state": {"method": "r²SCAN", "program": "dft", "energy_above_hull_meV_per_atom": 124, "magnetic_order": "none"}, "notes_on_the_results": {"notes": ["The valence band comes within 0.02 eV of its top at Γ too.", "Holes, whose edge lies at a point near k = (0.6, 0, −0.15): 36.2 mₑ at 2° from c, 190 at 2° from the normal to the bc plane and 350 along b, with a harmonic mean of 84. Their band comes within 0.02 eV of that edge at Γ, where the gap counts as direct. Their density-of-states mass, with all bands and valleys, is 19.2 mₑ. At the edge's own wavevector, the next band lies 0.04 eV lower. Among the states within 0.1 eV of the edge, that vertical distance falls to zero.", "A check of the slopes at some points suggests that the interpolation makes the holes about 13% too heavy."]}, "run_times": {"this_property": ["r²SCAN single point with band energies, 7 runs (48 atoms, 15 k-points): from 9 s (bands at 1 k-point) to 1.7 min (bands at 320 k-points) on 16 vCPUs (AMD EPYC), summing to 6.6 min.", "BoltzTraP2, band interpolation and Boltzmann transport (48 atoms, 10 bands, 302 irreducible k-points): 16 s on 4 vCPUs (Intel Xeon).", "Together these used 1.8 vCPU-hours."]}}